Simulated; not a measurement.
{"formula": "Y2NiGe6", "space_group": "Cmmm", "property": "optical response and colour of a metal", "method": {"name": "r²SCAN", "program": "dft", "known_error": "In our tests on 21 metals, its reflectance near 633 nm missed the measured one by 4 percentage points in the median, but by 19 to 28 in copper, TiN and AuAl₂, and in an earlier test by 38 in VN."}, "notes": ["The spectrum is that of independent particles, without local fields or spin–orbit coupling. The free electrons' damping isn't calculated, but taken as 0.1 eV. The transitions between bands are smeared by 0.1 eV, and their lifetimes, which would smooth peaks and dips, are left out.", "A reflectance is a flat surface's at normal incidence, and the colour is that of its mirror reflection in daylight. They and ε are means over polarisations. The film is free-standing and has that mean ε, and the sunlight is AM1.5G. The sphere is far smaller than the wavelength, and a value for a range is a mean over photon energy. The dip is the lowest clear local minimum from 390 to 750 nm, and its place is only rough.", "The lowest plasmon is taken as the first energy at which ε₁ rises through zero with an ε₂ under 2, or under 5 if that zero is sharp. The strongest peak of energy loss can lie far higher. Over 8 eV ε₁ often grazes zero, so the plasmon can be many eV wide, and another zero could have counted. Its energy hasn't been tested against measurement."], "caution": "The crystal's structure or ground state is in some doubt; see the notes after the results.", "values": {"unscreened_plasma_energy_of_free_electrons_eV": 4.72, "least_unscreened_plasma_energy_over_polarisations_eV": 2.23, "polarisation_of_plasmon_and_onset": "along a", "lowest_plasmon_eV": 16.14, "interband_onset_eV": null, "reflectance_percent": {"450 nm": 51, "550 nm": 57, "633 nm": 59, "650 nm": 59}, "permittivity_at_633_nm": {"ε1": -2.4, "ε2": 23}, "dip_in_reflectance": {"wavelength_nm": 410, "reflectance_percent": 49}, "interband_ε2": {"0.5 eV": 56, "0.75 eV": 32, "1 eV": 25, "1.25 eV": 28, "1.5 eV": 27, "2 eV": 22, "3 eV": 15, "5 eV": 9.6}, "plasmonic_quality_−ε1/ε2_at_633_nm": 0.1, "colour_CIELAB": {"L*": 80, "a*": 0, "b*": 6, "C*": 6}, "sunlight_absorbed_by_an_opaque_piece_percent": 40, "daylight_through_a_10_nm_film_percent": 22, "width_of_hyperbolic_range_eV": 0.0, "absorption_of_a_small_sphere_in_water_um2_per_um3": {"400 to 700 nm": 14, "700 to 1350 nm": 4.7}, "mean_interband_ε2_from_800_to_2500_nm": 31}, "structure": {"cell": {"a": 3.932, "b": 21.689, "c": 4.059}, "sites": [["Y", "4i", 0, 0.1714, 0], ["Ni", "2c", 0.5, 0, 0.5], ["Ge", "4i", 0, 0.4365, 0], ["Ge", "4j", 0, 0.0655, 0.5], ["Ge", "4j", 0, 0.2871, 0.5]], "relaxed_in": "r²SCAN", "starting_structure": "a calculated one from the Open Quantum Materials Database"}, "ground_state": {"method": "r²SCAN", "program": "dft", "energy_above_hull_meV_per_atom": 58, "magnetic_order": "none"}, "notes_on_the_results": {"notes": ["The free electrons' plasma energy is 4.72 eV (5.9 along a, 2.2 along b and 5.2 along c). The plasmon is given for light polarised along a, where the crystal conducts best. That polarisation's ε₁ first rises through zero at 2.91 eV, but with an ε₂ of 13 that is too damped to count as a plasmon. The lowest zero that is sharp, or has little loss, is the plasmon at 16.14 eV.", "For light polarised along a, the ε₂ of the transitions between bands is already over 1 at 0.3 eV, the lowest energy that is looked at, so no onset is given. A clear window, in which it stays under 1 just above the plasmon, is looked for only where the plasmon lies under 5 eV.", "At 633 nm, by axis, ε is −6.1 + 22i along a, 5.9 + 22i along b and −7.0 + 25i along c. Depending on the polarisation, it reflects 61% along a, 52% along b and 63% along c, a contrast of 11 points.", "The absorption of a small sphere of it in water has no strong, clear peak between 0.5 and 5 eV, but rises to 56 μm² per μm³ by 5 eV. The sphere's plasmon needs ε₁ near −3.5 and a small ε₂.", "From 0.34 eV to 3.51 eV, ε₁ is negative for one polarisation and positive for another. But to count as hyperbolic it has to be larger in size than ε₂ in both, and no such range is 0.05 eV wide. Within that stretch it comes nearest at 0.90 eV, where ε is −34 + 26i along a, 21 + 31i along b and −22 + 28i along c.", "The remaining notes are on the crystal's structure and ground state.", "Another structure of this formula, one from the Materials Project in space group Amm2, lies 34 meV per atom below the crystal."]}, "run_times": {"this_property": ["r²SCAN single point with independent-particle optics (9 atoms, 432 k-points, 129 bands, k·p interpolation between the k-points): 3.8 min on 4 vCPUs (Intel Xeon)."]}}